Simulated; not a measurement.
{"formula": "SrCa12Ag6", "space_group": "Im-3", "property": "optical response and colour of a metal", "method": {"name": "r²SCAN", "program": "dft", "known_error": "In our tests on 21 metals, its reflectance near 633 nm missed the measured one by 4 percentage points in the median, but by 19 to 28 in copper, TiN and AuAl₂, and in an earlier test by 38 in VN."}, "notes": ["The spectrum is that of independent particles, without local fields or spin–orbit coupling. The free electrons' damping isn't calculated, but taken as 0.1 eV. The transitions between bands are smeared by 0.1 eV, and their lifetimes, which would smooth peaks and dips, are left out.", "A reflectance is a flat surface's at normal incidence, and the colour is that of its mirror reflection in daylight. They and ε are means over polarisations. The film is free-standing and has that mean ε, and the sunlight is AM1.5G. The sphere is far smaller than the wavelength, and a value for a range is a mean over photon energy.", "r²SCAN puts the filled d bands of Ag too high, so any transitions from them begin too low, in a true metal by some tenths of an eV.", "The lowest plasmon is taken as the first energy at which ε₁ rises through zero with an ε₂ under 2, or under 5 if that zero is sharp. The strongest peak of energy loss can lie far higher."], "values": {"unscreened_plasma_energy_of_free_electrons_eV": 2.84, "lowest_plasmon_eV": 4.1, "interband_onset_eV": null, "width_of_clear_window_above_plasmon_eV": 0.0, "reflectance_percent": {"450 nm": 60, "550 nm": 70, "633 nm": 75, "650 nm": 75}, "permittivity_at_633_nm": {"ε1": -9.7, "ε2": 5.7}, "interband_ε2": {"0.5 eV": 78, "0.75 eV": 57, "1 eV": 28, "1.25 eV": 13, "1.5 eV": 11, "2 eV": 5.4, "3 eV": 2.6, "5 eV": 2.4}, "plasmonic_quality_−ε1/ε2_at_633_nm": 1.7, "colour_CIELAB": {"L*": 87, "a*": 0, "b*": 7, "C*": 7}, "sunlight_absorbed_by_an_opaque_piece_percent": 26, "daylight_through_a_10_nm_film_percent": 56, "absorption_of_a_small_sphere_in_water_um2_per_um3": {"400 to 700 nm": 61, "700 to 1350 nm": 5.0}, "mean_interband_ε2_from_800_to_2500_nm": 34}, "structure": {"cell": {"a": 10.898}, "sites": [["Sr", "2a", 0, 0, 0], ["Ca", "24g", 0, 0.1842, 0.3073], ["Ag", "12e", 0.1249, 0, 0.5]], "relaxed_in": "r²SCAN", "starting_structure": "a calculated one from the Alexandria database"}, "ground_state": {"method": "r²SCAN", "program": "dft", "energy_above_hull_meV_per_atom": 67, "magnetic_order": "none"}, "notes_on_the_results": {"notes": ["With the transitions between bands, the lowest plasmon lies at 4.10 eV, where the mean ε₁ rises through zero and ε₂, with the free electrons' part, is 1.4.", "Up to 8 eV, the mean ε₂ of the transitions between bands has a local peak of 4.0 at 5.4 eV. It is already over 1 at 0.3 eV, the lowest energy that is looked at, so no onset is given. It is over 1 at the plasmon, so no clear window, in which it would stay under 1, opens there.", "Between 0.5 and 5 eV, a small sphere of it in water absorbs with its most prominent peak at 3.26 eV, where its cross-section for each volume is 159 μm² per μm³ and ε is −2.7 + 1.8i. The sphere's plasmon needs ε₁ near −3.5 and a small ε₂."]}, "run_times": {"this_property": ["r²SCAN single point with independent-particle optics (19 atoms, 5×5×5 k-mesh, 359 bands, k·p interpolation between the k-points): 8.0 min on 4 vCPUs (Intel Xeon)."]}}